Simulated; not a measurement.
{"formula": "Ca4Cu5Sn3", "space_group": "Cm", "property": "Mössbauer parameters", "of": {"nucleus": "119Sn"}, "method": {"name": "r²SCAN", "program": "dft", "known_error": "In our tests its isomer shifts missed 27 measured ones by 0.12 mm/s on average, and its splittings were typically a quarter off, and too large for tin(II)."}, "notes": ["The parameters are for atoms at rest. Velocities are for the γ ray of 23.87 keV. The splitting has the sign of eQVzz, for the excited level's tabulated quadrupole moment Q of −132 mb (Stone, IAEA, INDC(NDS)-0833, 2021). A site's number counts its element's sites in the structure's order.", "The isomer shift is against CaSnO₃ or SnO₂, from the density at the nucleus by a straight line that is fitted to the measured shifts of 27 sites. How well it ranks similar crystals hasn't been tested.", "Spin–orbit coupling is left out, which can move the gradients at and beside Sn. In our tests it moved some heavy elements' by next to nothing, and Bi's in Bi₂Se₃ by over half."], "caution": "The crystal's structure or ground state is in some doubt; see the notes after the results.", "values": {"sites": {"Sn1": {"isomer_shift_mm_per_s": 1.79, "quadrupole_splitting_mm_per_s": -0.64, "Vzz_1e21_V_per_m2": 7.14, "asymmetry": 0.71, "Vzz_axis": "at 79° to its shortest bond (to Cu)"}, "Sn2": {"isomer_shift_mm_per_s": 1.87, "quadrupole_splitting_mm_per_s": -1.37, "Vzz_1e21_V_per_m2": 16.3, "asymmetry": 0.35, "Vzz_axis": "at 88° to its shortest bond (to Cu)"}, "Sn3": {"isomer_shift_mm_per_s": 1.83, "quadrupole_splitting_mm_per_s": -1.41, "Vzz_1e21_V_per_m2": 17.0, "asymmetry": 0.07, "Vzz_axis": "at 89° to its shortest bond (to Cu)"}}, "mean_isomer_shift_mm_per_s": 1.83}, "structure": {"cell": {"a": 10.803, "b": 4.522, "c": 10.505, "beta": 93.45}, "sites": [["Ca", "2a", 0, 0, 0], ["Ca", "2a", 0.1944, 0, 0.2791], ["Ca", "2a", 0.4955, 0, 0.4718], ["Ca", "2a", 0.7034, 0, 0.7852], ["Cu", "2a", 0.203, 0, 0.5738], ["Cu", "2a", 0.4103, 0, 0.7874], ["Cu", "2a", 0.4897, 0, 0.1849], ["Cu", "2a", 0.7041, 0, 0.0883], ["Cu", "2a", 0.9038, 0, 0.2599], ["Sn", "2a", 0.295, 0, 1.0032], ["Sn", "2a", 0.7912, 0, 0.487], ["Sn", "2a", 0.9929, 0, 0.6932]], "relaxed_in": "r²SCAN", "starting_structure": "a guess, made by putting other elements into a known structure and scaling its cell"}, "ground_state": {"method": "r²SCAN", "program": "dft", "energy_above_hull_meV_per_atom": 80, "magnetic_order": "none"}, "notes_on_the_results": {"notes": ["By Löwdin's projections, Sn1's valence shell holds 1.46 s and 3.58 p electrons, of which the p orbital along the axis of Vzz holds 1.17 electrons, and the two across it 1.20 each on average; Sn2's valence shell holds 1.44 s and 3.38 p electrons, of which the p orbital along the axis of Vzz holds 0.96 electrons, and the two across it 1.21 each on average; Sn3's valence shell holds 1.44 s and 3.37 p electrons, of which the p orbital along the axis of Vzz holds 0.94 electrons, and the two across it 1.22 each on average. These counts move charge from anions to cations, so they compare only between sites with like neighbours, and to about 0.03 electron. In our tests such counts followed large changes of a gradient, but not always those of about 10%. In a few test crystals an s electron was worth about +3.6 mm/s of shift, and a p electron −0.4.", "The remaining notes are on the crystal's structure and ground state.", "The crystal's relaxation moved far from the starting structure."]}, "run_times": {"this_property": ["r²SCAN single point with electric field gradients, 2 runs (12 atoms): 31 s (384 k-points) and 52 s (800 k-points) on 16 vCPUs (AMD EPYC).", "r²SCAN single point (12 atoms, 384 k-points): 50 s on 16 vCPUs (AMD EPYC).", "Together these used 35 vCPU-minutes."]}}